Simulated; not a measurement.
{"material": "amorphous Ho₂O₃ on monolayer MoS₂", "family": "amorphous insulators on monolayer channels", "design": {"channel": "MoS2", "host": "Ho", "guest": null, "share": 0.3, "nitrogen": 0}, "what": "one periodic stack of amorphous Ho₂O₃ and monolayer MoS₂, with two interfaces", "formula": "Ho42Mo12H8O67S24", "method": "A stack is periodic, with one perfect trigonal prismatic sheet of 12 formula units between the two faces of a film of the insulator. The film was melted and quenched alone by the learned potential PET-MAD, with every mass set to 25 u, and four hydrogens on each face, which extra anions balance (two H₂O in an oxide). Restraints kept it within 21 Å, the anions apart, and each hydrogen on an anion near its face. That potential, with D3's dispersion, laid the sheet on the film and set the stack's height. Then r²SCAN+rVV10 relaxed its atoms for up to about eight steps at Γ, and r²SCAN at one other k-point lined up the sheet and the film's middle by the potentials at their atoms. The insulator's edges are medians over 6 cells of the glass alone, which PET-MAD quenched and r²SCAN relaxed. They are from PBE0 with 1/ε∞ of exact exchange, in one snapshot of PET-MAD's zero-point and 300 K vibrations. The sheet is cut from the 2H crystal, as r²SCAN+rVV10 relaxes that. Its edges are the free sheet's in HSE06, each moved as spin–orbit coupling moves r²SCAN's. The code is our DFT code, but for the crystal, the spin–orbit shifts and the glass's ε∞, which are VASP's.", "check_against_measurements": {"summary": "This method failed its check, against 20 barriers for holes by photoemission on MoS₂ and WS₂ of one or more layers. A change of insulator was 1.31 eV off (root mean square), where 0.5 was allowed and predicting no change gives 1.28. The values were 1.0 eV off, and the worst, one each of TiO₂ and ZnO, 2.5 eV. Three changes of channel on silica were 0.95 eV off, against 0.57. Six conduction edges by internal photoemission were from 0.4 eV too low to 1.4 eV too high. These figures are from before hydrogen was tethered to the anions in the melt. The channel's gap, which the barrier for electrons subtracts, is unchecked, as are the density, the permittivity and the bonds.", "properties": {}}, "known_limit": "Where our DFT code holds a lanthanide's 4f shell in the core, it uses pslibrary's PAW files with an added f projector. That projector was set by agreement with VASP, so a repeat in VASP isn't wholly independent.", "caveats": ["The barriers rest on the dipoles of the film's faces, which the potential and the assumed amount of hydrogen set, and the standard errors leave that out. The potential feels no long-range field, and nothing keeps a film unpolarised. So a stack's barriers are for the film's middle, between faces whose own can differ by 2 eV. An insulator that is grown on a sheet may meet it quite differently, and its screening of the sheet's gap isn't included.", "A stack has a gap if r²SCAN gives it over 0.3 eV at its one k-point. The others are averaged in, and the mean is unsound if they are the majority.", "The learned potential treated Ho as Y. DFT has Ho with its 4f shell in the core, so the edges leave out any 4f levels.", "By our own rule, a cell is partly crystallised if its cations' strongest Bragg peak is over half a perfect crystal's. Glassy ones have 0.15 to 0.4 of it, and some lie between.", "The hybrid's gaps of these glasses can miss those of real films by about 2 eV either way. Silica's is 9.9 eV against a measured 8.9 (Afanas'ev and Stesmans, 2000).", "The quick quench leaves defects in some films, such as molecules of water, or silicon with under four anions."], "this_stack": {"electron_barrier_ev": 2.88, "hole_barrier_ev": 0.276, "r2scan_gap_at_one_k_point_ev": 1.271}, "mean_of_all_stacks": {"electron_barrier_ev": 3.129, "hole_barrier_ev": 0.026, "percent_with_a_gap": 100.0}, "partly_crystallised": false, "strongest_bragg_peak_of_the_cations": 0.462, "closest_pair_across_without_hydrogen": {"atoms": "S–O", "angstrom": 2.93}, "hydrogens_on_no_anion": 0, "oxygens_with_two_or_more_hydrogens": 0, "quench_ps": 13.8, "structure_from_learned_potential": {"lattice_angstrom": [[11.0, 0.0, 0.0], [-5.5, 9.526, 0.0], [0.0, 0.0, 23.039]], "sites_fractional": [["Mo", 0.1607, 0.656, 0.0646], ["S", 0.8269, 0.3224, 0.9972], ["S", 0.8258, 0.3234, 0.1326], ["Mo", 0.3261, 0.9883, 0.0644], ["S", 0.9936, 0.6562, 0.9975], ["S", 0.9926, 0.6555, 0.1319], ["Mo", 0.1592, 0.1547, 0.0642], ["S", 0.8268, 0.8243, 0.9981], ["S", 0.8267, 0.8223, 0.1326], ["Mo", 0.3272, 0.4907, 0.063], ["S", 0.9933, 0.1558, 0.9976], ["S", 0.9937, 0.1567, 0.1329], ["Mo", 0.4898, 0.8189, 0.0634], ["S", 0.1583, 0.4888, 0.997], ["S", 0.1614, 0.4895, 0.1323], ["Mo", 0.4961, 0.3231, 0.0628], ["S", 0.1589, 0.9889, 0.9971], ["S", 0.1602, 0.99, 0.1325], ["Mo", 0.6599, 0.6561, 0.0641], ["S", 0.326, 0.3218, 0.996], ["S", 0.3297, 0.3239, 0.1278], ["Mo", 0.8274, 0.9887, 0.0652], ["S", 0.4937, 0.6555, 0.9951], ["S", 0.4926, 0.655, 0.1309], ["Mo", 0.66, 0.1564, 0.0647], ["S", 0.3248, 0.8213, 0.9965], ["S", 0.3264, 0.8226, 0.1318], ["Mo", 0.8266, 0.4885, 0.0644], ["S", 0.4937, 0.1542, 0.9962], ["S", 0.4929, 0.1567, 0.1317], ["Mo", 0.9932, 0.8231, 0.0649], ["S", 0.6642, 0.4917, 0.9963], ["S", 0.66, 0.4896, 0.1313], ["Mo", 0.9927, 0.3229, 0.0652], ["S", 0.6589, 0.9879, 0.9981], ["S", 0.6569, 0.9848, 0.1298], ["O", 0.4371, 0.9016, 0.7756], ["O", 0.5638, 0.1312, 0.6625], ["O", 0.4371, 0.2795, 0.5937], ["Ho", 0.9871, 0.0372, 0.8515], ["O", 0.7989, 0.5649, 0.4816], ["Ho", 0.658, 0.3807, 0.4194], ["O", 0.9635, 0.0338, 0.3199], ["Ho", 0.5265, 0.1406, 0.5653], ["O", 0.4, 0.8778, 0.5829], ["O", 0.1749, 0.332, 0.3521], ["Ho", 0.202, 0.1665, 0.5622], ["O", 0.1978, 0.8906, 0.8662], ["O", 0.4264, 0.8933, 0.2773], ["O", 0.3969, 0.9275, 0.3939], ["O", 0.5181, 0.4086, 0.8707], ["O", 0.6731, 0.0466, 0.5195], ["O", 0.7676, 0.3057, 0.5856], ["Ho", 0.6657, 0.0012, 0.806], ["O", 0.8816, 0.1661, 0.4176], ["Ho", 0.4924, 0.4989, 0.5626], ["O", 0.1008, 0.7104, 0.5066], ["Ho", 0.1736, 0.4344, 0.6587], ["O", 0.0566, 0.4446, 0.7392], ["O", 0.4159, 0.2669, 0.3682], ["O", 0.9561, 0.3553, 0.2976], ["Ho", 0.586, 0.6883, 0.7118], ["O", 0.1338, 0.0609, 0.7824], ["O", 0.4372, 0.2042, 0.7718], ["Ho", 0.5026, 0.337, 0.6852], ["O", 0.6382, 0.8708, 0.6466], ["Ho", 0.3311, 0.4069, 0.4259], ["Ho", 0.8889, 0.2065, 0.5468], ["Ho", 0.895, 0.6586, 0.7119], ["O", 0.1402, 0.9457, 0.385], ["O", 0.3615, 0.6477, 0.6964], ["Ho", 0.3121, 0.3073, 0.7973], ["O", 0.6762, 0.2132, 0.3581], ["Ho", 0.4581, 0.9024, 0.6769], ["O", 0.9599, 0.2193, 0.6431], ["O", 0.2478, 0.8686, 0.6871], ["O", 0.1275, 0.2705, 0.8506], ["O", 0.5502, 0.1845, 0.47], ["Ho", 0.9069, 0.5254, 0.5551], ["Ho", 0.8489, 0.487, 0.2985], ["Ho", 0.0254, 0.082, 0.7055], ["O", 0.6975, 0.7349, 0.5412], ["O", 0.9587, 0.0474, 0.532], ["O", 0.993, 0.4037, 0.5009], ["Ho", 0.2275, 0.6626, 0.764], ["Ho", 0.9826, 0.7009, 0.4286], ["O", 0.2531, 0.4016, 0.5696], ["O", 0.6302, 0.3751, 0.2646], ["Ho", 0.8382, 0.8017, 0.3214], ["Ho", 0.0272, 0.3993, 0.4006], ["O", 0.5203, 0.4401, 0.4747], ["Ho", 0.9807, 0.6746, 0.8588], ["O", 0.4946, 0.5929, 0.3812], ["O", 0.1069, 0.5665, 0.6073], ["O", 0.7903, 0.6034, 0.7998], ["Ho", 0.662, 0.653, 0.8513], ["O", 0.2332, 0.5381, 0.4325], ["O", 0.8791, 0.8079, 0.8777], ["O", 0.6195, 0.7858, 0.8016], ["O", 0.5893, 0.5485, 0.6465], ["Ho", 0.9839, 0.0436, 0.436], ["Ho", 0.7906, 0.2669, 0.6824], ["Ho", 0.6257, 0.051, 0.4246], ["O", 0.8667, 0.8203, 0.4196], ["Ho", 0.8626, 0.8491, 0.6035], ["Ho", 0.9673, 0.332, 0.824], ["O", 0.6604, 0.9118, 0.364], ["O", 0.7145, 0.567, 0.3577], ["O", 0.0733, 0.7308, 0.7731], ["O", 0.8584, 0.4383, 0.8603], ["Ho", 0.5237, 0.493, 0.2988], ["Ho", 0.5718, 0.8415, 0.5566], ["O", 0.0907, 0.0001, 0.6265], ["O", 0.1542, 0.5739, 0.852], ["O", 0.8153, 0.1034, 0.8804], ["O", 0.4436, 0.6494, 0.5099], ["Ho", 0.2001, 0.149, 0.32], ["Ho", 0.4255, 0.7396, 0.3505], ["Ho", 0.2173, 0.5825, 0.5219], ["O", 0.8856, 0.0751, 0.7764], ["O", 0.9767, 0.7213, 0.2996], ["Ho", 0.1763, 0.8406, 0.5954], ["O", 0.2914, 0.049, 0.2719], ["Ho", 0.659, 0.6641, 0.4498], ["O", 0.2857, 0.0285, 0.5345], ["Ho", 0.8248, 0.1264, 0.3169], ["O", 0.4085, 0.6106, 0.2737], ["O", 0.6917, 0.1228, 0.2449], ["O", 0.8443, 0.8238, 0.6988], ["O", 0.9374, 0.6994, 0.6139], ["O", 0.7358, 0.4251, 0.7078], ["Ho", 0.6702, 0.3698, 0.8045], ["Ho", 0.5212, 0.1536, 0.2861], ["Ho", 0.3273, 0.0694, 0.4402], ["O", 0.2031, 0.1848, 0.462], ["O", 0.2954, 0.3233, 0.2547], ["O", 0.6817, 0.699, 0.2535], ["Ho", 0.2741, 0.9745, 0.7745], ["O", 0.5107, 0.4901, 0.7644], ["Ho", 0.1896, 0.4623, 0.2742], ["O", 0.1887, 0.6324, 0.3249], ["O", 0.7423, 0.2194, 0.7774], ["O", 0.2408, 0.2891, 0.7032], ["Ho", 0.2089, 0.8443, 0.3136], ["O", 0.8979, 0.4921, 0.3905], ["H", 0.6067, 0.7159, 0.2419], ["H", 0.4272, 0.8501, 0.2412], ["H", 0.3125, 0.2977, 0.2168], ["H", 0.6549, 0.0481, 0.2169], ["H", 0.2044, 0.5766, 0.8866], ["H", 0.2564, 0.9191, 0.9001], ["H", 0.7907, 0.1089, 0.9199], ["H", 0.5052, 0.3725, 0.9097]]}, "structure_after_r2scan": {"lattice_angstrom": [[11.0, 0.0, 0.0], [-5.5, 9.526, 0.0], [0.0, 0.0, 23.039]], "sites_fractional": [["Mo", 0.1654, 0.5935, 0.0662], ["S", 0.8327, 0.2611, 0.9993], ["S", 0.8331, 0.2609, 0.1344], ["Mo", 0.3321, 0.9272, 0.0664], ["S", 0.9994, 0.5947, 0.998], ["S", 0.9987, 0.5932, 0.1346], ["Mo", 0.1653, 0.0922, 0.066], ["S", 0.8324, 0.7599, 0.9994], ["S", 0.8328, 0.7592, 0.1351], ["Mo", 0.3329, 0.4273, 0.0655], ["S", 0.998, 0.0918, 0.9982], ["S", 0.9996, 0.0933, 0.1344], ["Mo", 0.499, 0.7593, 0.0669], ["S", 0.1652, 0.4269, 0.9982], ["S", 0.1664, 0.4274, 0.1342], ["Mo", 0.5007, 0.2605, 0.0654], ["S", 0.165, 0.9262, 0.9987], ["S", 0.1656, 0.927, 0.1347], ["Mo", 0.6665, 0.5934, 0.0666], ["S", 0.3321, 0.2594, 0.9979], ["S", 0.3338, 0.2594, 0.1319], ["Mo", 0.8322, 0.9254, 0.067], ["S", 0.5006, 0.5949, 0.998], ["S", 0.499, 0.5917, 0.1344], ["Mo", 0.6661, 0.0933, 0.067], ["S", 0.3327, 0.7603, 0.9987], ["S", 0.3316, 0.7597, 0.1341], ["Mo", 0.8329, 0.4275, 0.0661], ["S", 0.4999, 0.0927, 0.9981], ["S", 0.4992, 0.0945, 0.1341], ["Mo", 0.999, 0.7604, 0.0667], ["S", 0.6678, 0.4281, 0.998], ["S", 0.6662, 0.4264, 0.1339], ["Mo", 0.9993, 0.2601, 0.0663], ["S", 0.6653, 0.9253, 0.9994], ["S", 0.6655, 0.926, 0.135], ["O", 0.449, 0.946, 0.7753], ["O", 0.555, 0.1683, 0.661], ["O", 0.4354, 0.3019, 0.5912], ["Ho", 0.9765, 0.0485, 0.8488], ["O", 0.808, 0.5969, 0.4865], ["Ho", 0.6733, 0.4184, 0.4255], ["O", 0.9735, 0.0605, 0.3244], ["Ho", 0.5243, 0.1625, 0.5639], ["O", 0.4072, 0.9232, 0.586], ["O", 0.1845, 0.3666, 0.3532], ["Ho", 0.205, 0.186, 0.5578], ["O", 0.1879, 0.881, 0.863], ["O", 0.428, 0.917, 0.2676], ["O", 0.4231, 0.9936, 0.3795], ["O", 0.5153, 0.4179, 0.8706], ["O", 0.6702, 0.0629, 0.5184], ["O", 0.7685, 0.3208, 0.586], ["Ho", 0.6636, 0.0131, 0.8039], ["O", 0.8863, 0.19, 0.4192], ["Ho", 0.4934, 0.523, 0.5654], ["O", 0.106, 0.7271, 0.5142], ["Ho", 0.1592, 0.4181, 0.6561], ["O", 0.01, 0.4258, 0.7266], ["O", 0.4247, 0.2986, 0.3678], ["O", 0.9655, 0.3879, 0.2993], ["Ho", 0.5458, 0.689, 0.7118], ["O", 0.1264, 0.0696, 0.7833], ["O", 0.4246, 0.2121, 0.7703], ["Ho", 0.4943, 0.3436, 0.684], ["O", 0.6042, 0.8773, 0.6528], ["Ho", 0.3375, 0.44, 0.4277], ["Ho", 0.8837, 0.2182, 0.5461], ["Ho", 0.8484, 0.669, 0.7064], ["O", 0.145, 0.9622, 0.3875], ["O", 0.3294, 0.6226, 0.6963], ["Ho", 0.3021, 0.3143, 0.7952], ["O", 0.702, 0.2643, 0.3621], ["Ho", 0.466, 0.9524, 0.6802], ["O", 0.95, 0.2152, 0.6395], ["O", 0.2443, 0.8723, 0.6876], ["O", 0.1165, 0.2817, 0.8484], ["O", 0.5579, 0.2159, 0.4698], ["Ho", 0.9083, 0.5422, 0.5599], ["Ho", 0.8496, 0.5075, 0.3049], ["Ho", 0.017, 0.0844, 0.7045], ["O", 0.693, 0.7601, 0.5429], ["O", 0.9653, 0.0668, 0.5289], ["O", 0.9868, 0.4204, 0.5048], ["Ho", 0.1639, 0.6537, 0.7294], ["Ho", 0.9968, 0.7332, 0.4367], ["O", 0.2483, 0.413, 0.5699], ["O", 0.6319, 0.3976, 0.2682], ["Ho", 0.8559, 0.8249, 0.3236], ["Ho", 0.0264, 0.4211, 0.4059], ["O", 0.5274, 0.473, 0.4763], ["Ho", 0.9668, 0.6802, 0.8477], ["O", 0.5001, 0.6288, 0.3831], ["O", 0.0998, 0.5756, 0.6178], ["O", 0.7718, 0.6067, 0.7973], ["Ho", 0.647, 0.6582, 0.8463], ["O", 0.2248, 0.5467, 0.4417], ["O", 0.8667, 0.8154, 0.8744], ["O", 0.6156, 0.7981, 0.7968], ["O", 0.5928, 0.5673, 0.6502], ["Ho", 0.9905, 0.0681, 0.4341], ["Ho", 0.7943, 0.2897, 0.6819], ["Ho", 0.6385, 0.09, 0.4244], ["O", 0.8726, 0.8442, 0.4209], ["Ho", 0.8751, 0.8746, 0.5968], ["Ho", 0.9572, 0.3398, 0.8171], ["O", 0.6695, 0.9554, 0.3608], ["O", 0.7198, 0.5917, 0.3604], ["O", 0.0371, 0.7447, 0.7607], ["O", 0.8513, 0.4466, 0.8565], ["Ho", 0.5319, 0.5187, 0.3025], ["Ho", 0.564, 0.8634, 0.5617], ["O", 0.1021, 0.0198, 0.6224], ["O", 0.135, 0.586, 0.8245], ["O", 0.8065, 0.1112, 0.8793], ["O", 0.4336, 0.6684, 0.52], ["Ho", 0.2089, 0.184, 0.3214], ["Ho", 0.4515, 0.7817, 0.3411], ["Ho", 0.2106, 0.5912, 0.5296], ["O", 0.8843, 0.0919, 0.7747], ["O", 0.9852, 0.7413, 0.2975], ["Ho", 0.1807, 0.8698, 0.5951], ["O", 0.2977, 0.0808, 0.2748], ["Ho", 0.6657, 0.6944, 0.4523], ["O", 0.2878, 0.0516, 0.5286], ["Ho", 0.8368, 0.1562, 0.3181], ["O", 0.4236, 0.6403, 0.2707], ["O", 0.6822, 0.1287, 0.251], ["O", 0.8444, 0.8605, 0.6895], ["O", 0.9375, 0.7198, 0.6146], ["O", 0.7225, 0.4336, 0.708], ["Ho", 0.6588, 0.3739, 0.8024], ["Ho", 0.5247, 0.1803, 0.2968], ["Ho", 0.3387, 0.1079, 0.4367], ["O", 0.2094, 0.213, 0.4572], ["O", 0.2996, 0.3537, 0.2552], ["O", 0.6919, 0.7302, 0.2593], ["Ho", 0.264, 0.9786, 0.7753], ["O", 0.4989, 0.5015, 0.7665], ["Ho", 0.1992, 0.4956, 0.2799], ["O", 0.2171, 0.6738, 0.3291], ["O", 0.7341, 0.2278, 0.7743], ["O", 0.2357, 0.2938, 0.7027], ["Ho", 0.2168, 0.8741, 0.3148], ["O", 0.9167, 0.5335, 0.3953], ["H", 0.612, 0.7411, 0.2481], ["H", 0.4099, 0.8674, 0.231], ["H", 0.3228, 0.3235, 0.2196], ["H", 0.6064, 0.0322, 0.2461], ["H", 0.2047, 0.6068, 0.8538], ["H", 0.2565, 0.8803, 0.8888], ["H", 0.7903, 0.1328, 0.918], ["H", 0.5041, 0.3791, 0.909]]}, "definitions": "The barrier for holes is the channel's valence edge less the insulator's, and that for electrons is the insulator's conduction edge less the channel's. By our own rule, the glass's valence edge passes over one filled level for every 20 anions, which in oxides usually puts it 0.2 to 0.7 eV under the highest, and with nitrogen can put it further. Its conduction edge passes over up to as many empty levels that are spread over fewer than ten atoms.", "run_times": ["r²SCAN and HSE06 on the channel in our DFT code, 2 runs (3 to 12 atoms): 8 to 30 s each on 16 vCPUs (AMD EPYC, Intel Xeon).", "melt, quench and vibrations of the glass with PET-MAD, 6 runs (95 atoms): 888 to 1,069 s each on 4 vCPUs (Intel Xeon).", "r²SCAN relaxation of the glass in our DFT code, 6 runs (95 atoms): 86 to 418 s each on 16 vCPUs (AMD EPYC).", "levels of the glass in our DFT code, once with HSE06 and twice with dielectric-dependent PBE0, 6 runs (95 atoms): 182 to 625 s each on 16 vCPUs (AMD EPYC, Intel Xeon).", "melt and quench of the film with PET-MAD, 16 runs (117 atoms): 702 to 1,841 s each on 4 vCPUs (AMD EPYC, Intel Xeon).", "relaxation of the sheet on the film with PET-MAD and D3, 16 runs (153 atoms): 161 to 527 s each on 4 vCPUs (AMD EPYC, Intel Xeon).", "r²SCAN+rVV10 relaxation of the stack in our DFT code, 16 runs (153 atoms): 70 to 202 s each on 16 vCPUs (AMD EPYC, Intel Xeon)."]}